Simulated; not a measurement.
{"formula": "NiSnSe", "space_group": "P2_13", "property": "band gap", "method": {"name": "HSE06, without phonons or spin–orbit coupling, but for the values that name the coupling", "program": "dft", "known_error": "In our tests HSE06 closed several narrow gaps, of up to 0.3 eV, and an optical one of 0.75 eV. A zero can also be false where the real crystal has a lower symmetry."}, "notes": ["The calculation keeps the crystal's symmetry, so it could miss a gap that needs orbitals or charges to order, or atoms to pair."], "caution": "The crystal's structure or ground state is in some doubt; see the notes after the results.", "values": {"band_gap_eV": 0.0, "band_gap_with_spin_orbit_eV": 0.0}, "structure": {"cell": {"a": 6.062}, "sites": [["Ni", "4a", 0.0133, 0.0133, 0.0133], ["Sn", "4a", 0.372, 0.372, 0.372], ["Se", "4a", 0.6293, 0.6293, 0.6293]], "relaxed_in": "r²SCAN", "starting_structure": "a guess, made by putting other elements into another crystal's structure, and relaxing or resizing it with learned potentials"}, "ground_state": {"method": "r²SCAN", "program": "dft", "energy_above_hull_meV_per_atom": 14, "band_gap_eV": 0.0, "band_gap_with_spin_orbit_eV": 0.0, "magnetic_order": "none"}, "notes_on_the_results": {"notes": ["The valence and conduction bands overlap, by at least 0.10 eV.", "When HSE06 is made self-consistent with spin–orbit coupling, any gap is still under 0.05 eV.", "The remaining notes are on the crystal's structure and ground state.", "The crystal lies 14 meV per atom above another structure of this formula, one built by analogy in space group Pbca.", "The ground state's bands, in r²SCAN, touch or overlap only slightly, and that functional can close a real gap."]}, "run_times": {"this_property": ["HSE06 single point with band energies (12 atoms, 5×5×5 k-mesh, bands at 6 k-points): 51 s on 16 vCPUs (AMD EPYC).", "HSE06 single point (12 atoms, 5×5×5 k-mesh): 27 s on 16 vCPUs (AMD EPYC).", "HSE06+SOC single point with band energies (12 atoms, 5×5×5 k-mesh, bands at 2 k-points): 12 min on 32 vCPUs (Intel Xeon).", "Together these used 7.0 vCPU-hours."]}}